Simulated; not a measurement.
{"formula": "AlAm3O5", "space_group": "I4/mcm", "property": "band gap", "method": {"name": "HSE06, without phonons or spin–orbit coupling", "program": "dft"}, "notes": ["HSE06 exaggerates a metal's splitting of the spins, and can make a half-metal of one that really has no such gap, or no moments.", "The calculation keeps the crystal's symmetry, so it could miss a gap that needs orbitals or charges to order, or atoms to pair.", "The remaining notes are on the crystal's structure and ground state.", "Nearly all the compounds of Am from which the hull is built are copies of like elements' compounds, so a missing competing phase is likelier than usual.", "A partly filled 5f shell has several states in r²SCAN, and a calculation can end in one that is up to 0.1 eV per atom above the lowest, with another gap and another ranking of the magnetic orders. In our tests, r²SCAN's volumes for metals with moments on americium ran from 4 to 15% too large. In our tests against measurement, r²SCAN bound trivalent americium too weakly, by about 0.8 eV for each Am atom, and tetravalent by 0.4. So it can make americium divalent where it really isn't.", "The ground state's moments on americium are the spins alone, without the orbital moments that spin–orbit coupling brings. In trivalent americium, the usual kind, the orbital moment cancels the spin, so americium may really have no moment.", "DFT can miss strong correlation in the 5f bands of americium, so the real states at the Fermi level may be quite different.", "Without a U, r²SCAN can turn an insulating oxide or halide with moments into a metal.", "r²SCAN can give a metal moments that are too large, or that the real one lacks, and can choose the wrong order."], "caution": "Some of these results are doubtful; see the notes after them.", "values": {"band_gap_eV": 0.0, "gap_of_one_spin_eV": 6.03}, "structure": {"cell": {"a": 6.689, "c": 11.157}, "sites": [["Al", "4b", 0, 0.5, 0.25], ["Am", "4a", 0, 0, 0.25], ["Am", "8h", 0.1776, 0.6776, 0], ["O", "4c", 0, 0, 0], ["O", "16l", 0.1442, 0.6442, 0.3492]], "relaxed_in": "r²SCAN", "starting_structure": "a guess, made by putting other elements into another crystal's structure, with its cell estimated from like compounds, by learned potentials and a fit to DFT's volumes"}, "ground_state": {"method": "r²SCAN", "program": "dft", "energy_above_hull_meV_per_atom": 53, "band_gap_eV": 0.0, "band_gap_with_spin_orbit_eV": 0.0, "magnetic_order": "ferromagnetic"}, "notes_on_the_results": {"notes": ["It is a half-metal in HSE06: the minority spin has a gap of 6.03 eV, with the Fermi level about 4.4 eV above the gap's lower edge.", "In r²SCAN it is a half-metal too.", "The remaining notes are on the crystal's structure and ground state.", "Spin–orbit coupling takes the ground state's density of states at the Fermi level from 0.64 to 0.83 per eV per atom. So large a change may come from a sharp peak, and is then unreliable."], "on_the_method": {"known_error": "In our tests HSE06 and r²SCAN disagreed on which magnets are half-metals, as on Co₂MnSi and Co₂FeSi, and we have no test of one spin's gap against measurement."}}, "run_times": {"this_property": ["HSE06 single point with band energies, 4 runs (18 atoms, 75 k-points, bands at 9 k-points, spin-polarised): 10 to 20 min each on 16 vCPUs (Intel Xeon), summing to 55 min.", "PBEsol+U single point, 3 runs (18 atoms, 16 k-points, spin-polarised): 17 to 26 s each on 4 vCPUs (Intel Xeon), summing to 64 s.", "PBEsol+U search for the lowest filling of the orbitals (18 atoms, 16 k-points, spin-polarised, light settings): 5.6 min on 4 vCPUs (Intel Xeon).", "Together these used 15 vCPU-hours."]}}